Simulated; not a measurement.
{"formula": "Sc3Ir7B2", "space_group": "Cmmm", "property": "Mössbauer parameters", "of": {"nucleus": "193Ir"}, "method": {"name": "r²SCAN", "program": "dft", "known_error": "These runs use's own PAW data, which differ from the ground state's."}, "notes": ["Spin–orbit coupling is left out, which can move the gradients at and beside Ir. In our tests it moved some heavy elements' by next to nothing, and Bi's in Bi₂Se₃ by over half."], "structure": {"cell": {"a": 4.086, "b": 20.617, "c": 4.102}, "sites": [["Sc", "2a", 0, 0, 0], ["Sc", "4i", 0, 0.1917, 0], ["Ir", "2c", 0.5, 0, 0.5], ["Ir", "4i", 0, 0.4068, 0], ["Ir", "4j", 0, 0.0966, 0.5], ["Ir", "4j", 0, 0.2934, 0.5], ["B", "4j", 0, 0.3913, 0.5]], "relaxed_in": "r²SCAN", "starting_structure": "a calculated one from the Alexandria database"}, "values": {"sites": {"Ir1": {"isomer_shift_mm_per_s": -0.45, "quadrupole_splitting_mm_per_s": -0.13, "Vzz_1e21_V_per_m2": -0.8, "asymmetry": 0.51, "Vzz_axis": "along b (towards a neighbouring B)"}, "Ir2": {"isomer_shift_mm_per_s": -0.06, "quadrupole_splitting_mm_per_s": -2.48, "Vzz_1e21_V_per_m2": -16.1, "asymmetry": 0.04, "Vzz_axis": "along c (towards a neighbouring B)"}, "Ir3": {"isomer_shift_mm_per_s": 0.0, "quadrupole_splitting_mm_per_s": -2.18, "Vzz_1e21_V_per_m2": -14.1, "asymmetry": 0.04, "Vzz_axis": "along a (towards a neighbouring B)"}, "Ir4": {"isomer_shift_mm_per_s": 0.49, "quadrupole_splitting_mm_per_s": -0.81, "Vzz_1e21_V_per_m2": -5.13, "asymmetry": 0.39, "Vzz_axis": "along b (towards a neighbouring B)"}}, "mean_isomer_shift_mm_per_s": 0.06}, "ground_state": {"method": "r²SCAN", "program": "dft", "energy_above_hull_meV_per_atom": 107, "magnetic_order": "none"}, "notes_on_the_results": {"notes": ["The parameters are for atoms at rest. Velocities are for the γ ray of 73 keV. The splitting has the sign of eQVzz, for the ground level's tabulated quadrupole moment Q of +751 mb (Stone, IAEA, INDC(NDS)-0833, 2021). A site's number counts its element's sites in the structure's order.", "By Löwdin's projections in the DFT code, Ir2's d orbitals hold 7.98 electrons, and dxy + dx²−y² − (dxz + dyz)/2 − dz² is +0.37, with z along the axis of Vzz; Ir3's d orbitals hold 7.96 electrons, and dxy + dx²−y² − (dxz + dyz)/2 − dz² is +0.37, with z along the axis of Vzz; Ir4's d orbitals hold 8.04 electrons, and dxy + dx²−y² − (dxz + dyz)/2 − dz² is +0.27, with z along the axis of Vzz. These counts move charge from anions to cations, so they compare only between sites with like neighbours, and to about 0.03 electron. A positive imbalance makes Vzz more positive, but uneven p orbitals, which aren't counted, often outweigh it.", "The isomer shift is against Ir metal, from the density at the nucleus by a straight line that is fitted to the measured shifts of 7 sites. So few sites make the known error itself unsure, and five of them are complex ions, which we calculated in salts of our own choice."]}, "run_times": {"this_property": ["r²SCAN single point with electric field gradients (12 atoms, 1,404 k-points): 2.6 min on 4 vCPUs (Intel Xeon).", "r²SCAN single point with electric field gradients on a coarser k-mesh as a check (12 atoms, 560 k-points): 37 s on 4 vCPUs (Intel Xeon).", "r²SCAN single point (12 atoms, 560 k-points): 18 s on 16 vCPUs (Intel Xeon).", "Together these used 18 vCPU-minutes."]}}